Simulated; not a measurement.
{"formula": "Cd4Be3Si3O12S", "space_group": "P-43n", "property": "refractive index and optical absorption", "method": {"name": "r²SCAN by independent particles, moved to HSE06's gap, without excitons, local fields, phonons or spin–orbit coupling", "program": "dft", "known_error": "In our tests on 54 crystals with direct gaps over 1.2 eV, it missed the refractive index measured below the gap by 3% on average, while Abbe numbers were about a quarter too high, and absorption near the edge was often only half the measured."}, "notes": ["The remaining notes are on the crystal's structure and ground state.", "The gap in r²SCAN is typically 20 to 30% too narrow, by our tests."], "values": {"refractive_index_at_long_wavelengths": 1.74, "electronic_permittivity": 3.04, "refractive_index_at_589_nm": 1.77, "abbe_number": 40, "onset_of_direct_absorption_at_1_per_μm_eV": 4.94, "onset_above_band_gap_eV": 0.28, "onset_of_direct_absorption_at_10_per_μm_eV": 5.32, "direct_absorption_at_589_nm_per_μm": 0, "efficiency_of_an_ideal_solar_cell_0.5_μm_thick_by_direct_absorption_percent": 0.0}, "structure": {"cell": {"a": 8.466}, "sites": [["Cd", "8e", 0.171, 0.171, 0.171], ["Be", "6c", 0.25, 0.5, 0], ["Si", "6d", 0.25, 0, 0.5], ["O", "24i", 0.0713, 0.356, 0.6441], ["S", "2a", 0, 0, 0]], "relaxed_in": "r²SCAN", "starting_structure": "a calculated one from the Materials Project"}, "ground_state": {"method": "r²SCAN", "program": "dft", "energy_above_hull_meV_per_atom": 0, "magnetic_order": "none"}, "notes_on_the_results": {"notes": ["Every transition is moved up by 1.09 eV, which makes the least direct gap 4.69 eV, as in HSE06. The band gap in HSE06 is 4.66 eV, and without phonons nothing is absorbed between the two.", "The transition across r²SCAN's least direct gap, at Γ, is weak: its Kane energy 2|p|²/m is 0.43 eV, as a mean over polarisations. That is summed over the 3 transitions within about 0.03 eV of the lowest. The first transition at that point whose mean Kane energy is 1 eV or more lies 0.26 eV higher.", "Up to 12 eV, the mean ε₂, smoothed by 0.1 eV, has peaks of 2.1 at 6.1 eV, 2.5 at 7.5 eV and 3.4 at 9.1 eV.", "The onsets share the error of HSE06's gap. In our tests on crystals other than halides to which it gave 4 to 6 eV, HSE06 missed 14 measured band gaps by 0.4 eV on average, nearly always too narrow, and 28 edges of absorption by as much, either way."]}, "run_times": {"this_property": ["HSE06 single point with band energies (46 atoms, 3×3×3 k-mesh, bands at 3 k-points): 46 s on 32 vCPUs (AMD EPYC).", "r²SCAN single point with independent-particle optics (46 atoms, 32 k-points, 308 bands, k·p interpolation between the k-points): 1.8 min on 4 vCPUs (AMD EPYC).", "r²SCAN single point with independent-particle optics (46 atoms, 32 k-points, 1 k-point for the optics, 77 empty bands): 47 s on 4 vCPUs (AMD EPYC).", "Together these used 35 vCPU-minutes."]}}